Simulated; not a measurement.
{"formula": "Ca3Ga2Si3O12", "space_group": "Ia-3d", "property": "lattice thermal conductivity", "of": {"temperature_K": 300}, "method": {"name": "the phonons' Boltzmann equation with three-phonon, four-phonon and isotope scattering, and wave-like tunnelling between branches, on forces from r²SCAN", "program": "The DFT code, phono3py 4.13 and FourPhonon 1.3, with our own scripts for the force constants and the isotopes' scattering", "known_error": "In our test of r²SCAN near 300 K on 44 crystals that are bonded in three dimensions, it lay typically 13% above single crystals' measured values and 50% above polycrystals', and one in ten was off by a factor of 2. Our tests used an earlier version of our scripts."}, "notes": ["The crystal is taken as perfectly ordered, and any mixing of its elements on one kind of site, as in a solid solution, would usually lower the conductivity, and greatly if their masses differ widely.", "The conductivity is a mean over directions, for the perfect lattice as it is at 0 K, whether or not that survives to this temperature.", "The force constants were fitted to the forces in 18 randomly displaced supercells, with Born charges found by perturbation theory with r²SCAN.", "The strongest bonds set the cubic forces' share, which says little of a loosely held atom.", "The carriers' medians are weighted by the heat that each mode carries, and that of the free path needn't be the product of the other two. These medians follow whichever modes still carry the heat, so more scattering can raise them.", "Branches are counted from the lowest at each wavevector.", "The phonons' mesh has 125 wavevectors, and a listed mode's share of the heat is that of all its equivalent wavevectors together. The modes nearest Γ also stand for the longer waves that the mesh misses, so their shares, and those of the lowest frequencies, depend on the mesh.", "Tunnelling between branches is in the conductivity, and is left out of the shares of the heat and of the medians.", "The grains' walls are taken to scatter every phonon.", "Wavevectors q are in the reciprocal axes of the conventional cell.", "The remaining notes are on the crystal's structure and ground state.", "The gap in r²SCAN is typically 20 to 30% too narrow, by our tests."], "values": {"conductivity_W_per_m_K": 8.0, "isotopically_pure_conductivity_W_per_m_K": 8.0, "conductivity_in_100_nm_grains_W_per_m_K": 5.0, "frequency_below_which_heat_is_carried_in_100_nm_grains_cm-1": {"50%": 105, "90%": 256}, "percent_of_heat_by_the_lowest_three_branches_in_100_nm_grains": 59, "lattice_thermal_diffusivity_mm2_per_s": 3.0, "isochoric_heat_capacity_MJ_per_m3_K": 2.65, "heat_carriers": {"median_free_path_nm": 59, "median_speed_km_per_s": 4.5, "median_lifetime_ps": 13, "percent_of_heat_capacity_that_carries_half_the_heat": 0.43}, "frequency_below_which_heat_is_carried_cm-1": {"50%": 65, "90%": 199}, "percent_of_heat_by_frequency_cm-1": {"0 to 50": 21, "50 to 100": 45, "100 to 150": 21, "150 to 200": 4, "200 to 250": 4, "250 to 300": 2, "over 300": 4}, "percent_of_heat_by_branch": {"1": 29, "2": 18, "3": 28, "4": 2, "5": 3, "6": 1, "7 to 240": 19}, "modes_that_carry_the_most_heat": [{"branch": 3, "at": "q = (1/5, 1/5, 0)", "equivalent_wavevectors": 12, "frequency_cm-1": 65, "speed_km_per_s": 8.0, "lifetime_ps": 20, "percent_of_heat": 15.9}, {"branch": 1, "at": "q = (1/5, 1/5, 0)", "equivalent_wavevectors": 12, "frequency_cm-1": 36, "speed_km_per_s": 4.5, "lifetime_ps": 59, "percent_of_heat": 14.9}, {"branch": 3, "at": "q = (2/5, 1/5, 1/5)", "equivalent_wavevectors": 24, "frequency_cm-1": 109, "speed_km_per_s": 7.3, "lifetime_ps": 7.7, "percent_of_heat": 7.3}, {"branch": 2, "at": "q = (1/5, 1/5, 0)", "equivalent_wavevectors": 12, "frequency_cm-1": 39, "speed_km_per_s": 4.8, "lifetime_ps": 21, "percent_of_heat": 6.1}, {"branch": 1, "at": "q = (2/5, 1/5, 1/5)", "equivalent_wavevectors": 24, "frequency_cm-1": 63, "speed_km_per_s": 4.4, "lifetime_ps": 14, "percent_of_heat": 4.9}, {"branch": 2, "at": "q = (2/5, 1/5, 1/5)", "equivalent_wavevectors": 24, "frequency_cm-1": 65, "speed_km_per_s": 4.5, "lifetime_ps": 10, "percent_of_heat": 3.8}, {"branch": 1, "at": "q = (3/5, 1/5, 0)", "equivalent_wavevectors": 24, "frequency_cm-1": 78, "speed_km_per_s": 4.0, "lifetime_ps": 13, "percent_of_heat": 3.3}, {"branch": 1, "at": "q = (2/5, 0, 0)", "equivalent_wavevectors": 6, "frequency_cm-1": 51, "speed_km_per_s": 4.4, "lifetime_ps": 30, "percent_of_heat": 3.0}], "heat_capacity_weighted_anharmonic_linewidth_percent_of_frequency": 1.1, "cubic_forces_at_classical_thermal_displacements_percent_of_harmonic": 13, "four_phonon_percent_of_heat_carrying_phonons_scattering": 3, "tunnelling_percent_of_conductivity": 16}, "structure": {"cell": {"a": 11.982}, "sites": [["Ca", "24c", 0.125, 0, 0.25], ["Ga", "16a", 0, 0, 0], ["Si", "24d", 0.375, 0, 0.25], ["O", "96h", 0.0388, 0.0477, 0.6542]], "relaxed_in": "r²SCAN", "starting_structure": "a calculated one from the Materials Project"}, "ground_state": {"method": "r²SCAN", "program": "dft", "energy_above_hull_meV_per_atom": 0, "magnetic_order": "none"}, "notes_on_the_results": {"notes": ["The isotopes' scattering is by Tamura's formula, with each atom's density of modes from our own sum over 4,166 wavevectors, in place of phono3py's widths. The Boltzmann equation's time includes two further solutions that were made as checks.", "The conductivity may not be converged, since the mesh of phonons has only 125 wavevectors.", "The conductivity would be 3% higher without four-phonon scattering, and unchanged in the relaxation-time approximation.", "Our own correction for the longest sound waves, which phono3py's mesh samples poorly, gives 17% of the conductivity.", "Tunnelling isn't calculated again for the mean values without four-phonon scattering, with one isotope of each element and in grains, but is held at 1.2 W/(m K).", "By the fitted force constants, the lowest optical mode at Γ is 130 cm⁻¹, with 44% of its kinetic energy on Ca, 41% on Ga and 12% on O; and the lowest mode of the waves that double the cell, at N, is 87 cm⁻¹, moving the atoms mostly across the wavevector, with 31% of its kinetic energy on Ga, 31% on O, 25% on Ca and 13% on Si.", "A separate calculation of its harmonic spectrum, by frozen waves, found no imaginary mode at its own wavevectors."]}, "run_times": {"this_property": ["Drawing of randomly displaced supercells: 5 s on 4 vCPUs (Intel Xeon).", "r²SCAN single point, 22 runs: from 21 s (320 atoms, 1 k-point) to 1.9 min (400 atoms, 2 k-points) on 16 vCPUs (AMD EPYC), summing to 22 min.", "r²SCAN DFPT permittivity and Born charges with their ground state (80 atoms, 3×3×3 k-mesh, further k-points of its own for the field's response): 94 s on 16 vCPUs (AMD EPYC).", "phono3py and FourPhonon, phonon Boltzmann transport with three-phonon scattering and randomly sampled four-phonon processes, after a fit of force constants to given forces (80 atoms, 125 three-phonon q-points): 14 min on 32 vCPUs (AMD EPYC).", "Together these used 14 vCPU-hours."]}}